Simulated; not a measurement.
{"property": "binding of a point defect to a dislocation", "host": "GaP", "host_structure": "zinc-blende", "dislocation": "Lomer edge dislocation", "burgers_vector": "1/2⟨110⟩, 3.86 Å long", "line": "⟨110⟩", "glide_plane": "{001}", "core": "P core", "form": "5/7 ring (rings as seen along the line)", "defect": "Se in place of P", "definition": "The defect's energy in the perfect crystal less that at its best place found at the core, each over the same cell without it, so that a positive value means attraction. The defect is defined by the atoms added and removed, and may take any shape. The main value has the Fermi level at the middle of each method's own gap, and on each side the charge that HSE06 makes stable there, among those found. The cores' own bands keep their filling.", "cell": "A periodic cell of 560 atoms, 15.4 Å long along the line, has two straight dislocations of opposite sign. Each lies 19 Å from the nearest other, and the cell was strained to cancel its mean stress, except along the line. The two cores are chemically unlike, and can carry opposite charges, which shifts each one's electrostatic potential. One dislocation takes the defect.", "method": "Plane-wave PAW DFT in our DFT code, at 0 K, with no vibrations or spin–orbit coupling. Every run has a cutoff of 330 eV (the middle of its fade, and below the program's default for many elements) and Gaussian smearing of 0.01 eV. r²SCAN relaxed the structures, at its own lattice. The values in HSE06 and a dielectric-dependent r²SCAN hybrid (10.7% exact exchange, which is 1/ε∞ in r²SCAN) are single points on those. Each supercell's energy follows our DFT code's search for lower electronic states, magnetic ones included. The reference is a perfect supercell of 576 atoms with the same length along the line. Forces are under 0.02 eV/Å, at the k-point (¼, ¼, ¼). Charged cells have Kumagai and Oba's correction, with r²SCAN's static permittivity (a mean of 11.4), and the two cells are aligned by the potential at the atoms farthest from the cores. A charge counts only where our own test finds its carriers bound to the defect, and not spread through the cell or along a core. A carrier that only a hybrid's own relaxation would trap is missed.", "search": "At the core the learned potential PET-MAD made 57 relaxations, from unlike sites and from random leaps. At each charge of the main search another learned potential relaxed 37 starts. DFT relaxed 31 structures: the lowest of those and some sites picked for their strain or bonding, and at other charges its own lowest and some with a bond opened. The perfect crystal was searched likewise, with 6 in DFT.", "known_errors": "This kind of calculation missed its small check against measurements. In Si, r²SCAN binds neutral O 44% and neutral B 90% more strongly than measured, and neutral Au 53% more weakly, though measurements average over sites. A weaker check of sites, mostly against images of nitride alloys, passed with 9 of 10: in eight cases in GaN, AlN and diamond (four from one experiment) r²SCAN puts the solute on the observed side of the core, as its size alone would, and in GaN it picks the dislocation that gathers more Al, but not the one that gathers more Mg. Binding energies in other hosts, and the charge levels, are unchecked. In 15 repeats, a cell with 1.8 times the atoms changed r²SCAN's binding by 0.025 eV (3%) on average, and by up to 0.08 eV (20%) for a charged dopant in GaAs. In 5, a longer line changed it by 0.016 eV (1%) on average. In 29 random cases, two searches from different seeds, one twice as wide and neither with exchanges of atoms, gave main values within 0.05 eV in 25. For a vacancy and an interstitial in SiC they differed by 0.6 and 0.7 eV (19 and 66%). In 6 cases the energy at some charge differed by over 0.1 eV, so the other charges and the levels are less sure. On 67 bindings in 14 semiconductors, r²SCAN in VASP differed by 0.024 eV (2%) on average, and at most by 0.18 eV (43%), for Cu in InP. That leaves out five in which VASP ended in another spin state, and those in which it gave no value. In 58 tests of r²SCAN, PBEsol and RPBE on small cells, these settings gave forces within 0.5% of those at 600 eV with the default cores.", "doubts": ["A charged defect's binding here includes the electrostatic potential of a charged line, which depends on the distance to the other core, and in a real crystal on its screening.", "Some of these results are doubtful; see the notes after them."], "charge": {"at_the_core": 1, "in_the_perfect_crystal": 1}, "by_place": {"about": "r²SCAN's binding at each unlike place that it relaxed, with the charge +1 there and in the perfect crystal. ", "columns": ["x from the core's middle (Å)", "y", "the clean site's volume (% over the crystal's)", "nearest atoms", "binding (eV)"], "rows": [[8.6, 0.5, 1.9, "4 Ga at 2.46–2.74 Å"], [-9.6, -7.9, -0.1, "4 Ga at 2.49–2.54 Å", 0.02, "between the dislocations"], [-6.2, -2.3, 3.6, "4 Ga at 2.49–2.72 Å", -0.04], [-7.1, 3.2, -1.6, "4 Ga at 2.45–2.62 Å", -0.05], [-4.7, 0.5, 3.4, "4 Ga at 2.48–2.85 Å"], [2.2, -2.2, 11.5, "4 Ga at 2.51–2.99 Å", -0.2], [0.0, -4.9, 8.7, "4 Ga at 2.56–2.68 Å", -0.23], [0.0, 3.9, -10.9, "4 Ga at 2.40–2.46 Å", -0.31], [-1.1, 1.0, 0.9, "1 P + 3 Ga at 2.38–2.56 Å", -0.88]]}, "structures_in_r²SCAN": {"about": "Of the main states. Atoms are given in Å from the guest, with z along the line, and at the core y normal to {001}. The crystal's nearest neighbours are 2.36 Å apart. A Löwdin charge depends on its basis, and suits only a comparison of the two places.", "clean_core": {"period_ang": 3.86, "in_7.71_ang_of_line": {"rings_of_3_4_5_or_7_atoms": {"5": 4, "7": 4}, "atoms_without_their_four_usual_neighbours": {"P bonded to 3 Ga and 1 P": 4}}, "shortest_and_longest_bonds_ang": {"Ga–P": [2.26, 2.55], "P–P": [2.24, 2.24]}, "least_and_greatest_bond_angle_deg": [94, 128]}, "at_the_core": {"ang_from_the_core's_middle": 8.6, "side": "level with its middle", "clean_site's_Voronoi_volume_percent_over_the_crystal's": 1.9, "clean_site's_neighbours": {"Ga": 4}, "electron's_potential_energy_at_the_clean_site_over_the_far_atoms'_eV": -0.06, "nearest_atoms": "4 Ga at 2.46–2.74 Å", "ang_off_its_site": 0.04, "host_atoms_that_moved_over_0.3_bonds": 0, "Lowdin_charge_e": -0.02, "moment_added_to_the_cell_muB": 0.0, "charge_correction_eV": 0.07, "atoms": ["Se 0.00 0.00 0.00", "Ga 1.95 -1.49 0.00", "Ga 0.46 1.43 -2.06", "Ga 0.46 1.43 2.06", "Ga -2.26 -1.56 0.00", "P -1.39 2.77 1.93", "P -1.39 2.77 -1.93", "P 1.52 -2.79 -1.93", "P 1.52 -2.79 1.93", "P 0.05 -0.02 -3.87", "P 0.05 -0.02 3.87", "P -3.89 0.07 0.00", "P 3.93 -0.05 0.00", "Ga -3.37 1.39 -1.94", "Ga -3.37 1.39 1.94", "P 2.47 2.74 -1.94", "P 2.47 2.74 1.94", "P -2.37 -2.81 -1.97", "P -2.37 -2.81 1.97"]}, "in_the_perfect_crystal": {"nearest_atoms": "4 Ga at 2.53 Å", "ang_off_its_site": 0.0, "host_atoms_that_moved_over_0.3_bonds": 0, "Lowdin_charge_e": 0.01, "moment_added_to_the_cell_muB": 0.0, "charge_correction_eV": 0.07, "atoms": ["Se 0.00 0.00 0.00", "Ga -1.19 0.84 2.06", "Ga -1.19 0.84 -2.06", "Ga 2.38 0.84 0.00", "Ga 0.00 -2.53 0.00", "P 0.01 -0.01 3.88", "P 0.01 -0.01 -3.88", "P -1.12 3.17 -1.93", "P 3.35 -0.01 1.95", "P -1.12 3.17 1.93", "P 2.23 3.17 0.00", "P 3.35 -0.01 -1.95", "P -3.36 -0.01 1.93", "P -3.36 -0.01 -1.93", "P 1.12 -3.16 1.95", "P 1.12 -3.16 -1.95", "P -2.25 -3.16 0.00"]}}, "notes_on_the_results": {"doubts": ["So whatever happens over about 5 Å from a core may owe more to the cell than to a lone dislocation."]}, "run_times": ["r²SCAN relaxation of the host alone in the dipole's cell, with a search for lower electronic states, in our DFT code (560 atoms): 37 s on one H200.", "a search of a defect's sites and shapes, with the learned potential PET-MAD, 2 runs (560 to 576 atoms): 139 to 148 s each on 16 vCPUs (AMD EPYC, Intel Xeon).", "r²SCAN relaxation of the defect in the dipole's cell, with a search for lower electronic states, in our DFT code, 31 runs (560 atoms): 43 to 121 s each on one H100.", "relaxations with a learned potential, and not DFT, 9 runs (560 to 576 atoms): 4 to 13 s each on one shared H100.", "r²SCAN relaxation of the host after the guest has left, in the dipole's cell, with a search for lower electronic states, in our DFT code, 2 runs (560 atoms): 42 to 57 s each on one H100.", "HSE06 single point of the defect in the dipole's cell, with a search for lower electronic states, in our DFT code, 5 runs (560 atoms): 101 to 668 s each on one H100.", "HSE06 single point of the host alone in the dipole's cell, with a search for lower electronic states, in our DFT code (560 atoms): 84 s on one H200.", "r²SCAN relaxation of carriers that the clean core traps, in the dipole's cell, with a search for lower electronic states, in our DFT code, 2 runs (560 atoms): 68 to 69 s each on one H200.", "dielectric-dependent r²SCAN hybrid single point of the defect in the dipole's cell, with a search for lower electronic states, in our DFT code (560 atoms): 127 s on one H100.", "dielectric-dependent r²SCAN hybrid single point of the host alone in the dipole's cell, with a search for lower electronic states, in our DFT code (560 atoms): 104 s on one H200.", "r²SCAN relaxation of the host alone in the perfect supercell, with a search for lower electronic states, in our DFT code (576 atoms): 35 s on one H200.", "r²SCAN relaxation of the defect in the perfect supercell, with a search for lower electronic states, in our DFT code, 6 runs (576 atoms): 45 to 127 s each on one H100.", "HSE06 single point of the defect in the perfect supercell, with a search for lower electronic states, in our DFT code, 2 runs (576 atoms): 114 to 119 s each on one H100.", "HSE06 single point of the host alone in the perfect supercell, with a search for lower electronic states, in our DFT code (576 atoms): 79 s on one H200.", "dielectric-dependent r²SCAN hybrid single point of the defect in the perfect supercell, with a search for lower electronic states, in our DFT code (576 atoms): 140 s on one H100.", "dielectric-dependent r²SCAN hybrid single point of the host alone in the perfect supercell, with a search for lower electronic states, in our DFT code (576 atoms): 112 s on one H200."]}